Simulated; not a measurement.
{"formula": "CaPa(PO4)2", "space_group": "P-1", "property": "Bader charges", "method": {"name": "r²SCAN, with Bader's analysis of the density", "program": "our DFT code", "known_error": "In our tests on over 100 crystals, our DFT code's and VASP's mean charges of an element differed by 0.01 e in the median, and by about 0.3 e at most, in perchlorates, where our DFT code's match a calculation with all the electrons."}, "notes": ["A Bader charge is not an oxidation state: in a salt it's usually smaller, and in an alloy it also counts how the atoms share the space.", "Our own script averages the atoms' charges, and gives any maximum of the density on a bond between two like atoms of a non-metal or metalloid to those atoms.", "The values leave out spin–orbit coupling.", "The remaining notes are on the crystal's structure and ground state.", "Few compounds of Pa have been made, so a missing competing phase is likelier than usual.", "A partly filled 5f shell has several states in r²SCAN, and a calculation can end in one that is up to 0.1 eV per atom above the lowest, with another gap and another ranking of the magnetic orders.", "r²SCAN puts the filled 5f levels of protactinium too high and the empty ones too low, so the real gap may be much wider than r²SCAN's, as it was by 1.5 to 2 eV in our tests of three dioxides.", "With spin–orbit coupling a gap in r²SCAN is usually too narrow, so it needn't be nearer the real one than the gap without.", "r²SCAN can choose the wrong magnetic order, or give one to a crystal that really has none."], "caution": "The crystal's structure or ground state is in some doubt; see the notes after the results.", "structure": {"cell": {"a": 6.367, "b": 6.643, "c": 6.902, "alpha": 89.03, "beta": 88.91, "gamma": 76.41}, "sites": [["Ca", "2i", 0.0862, 0.2137, 0.1486], ["Pa", "2i", 0.3871, 0.2781, 0.668], ["P", "2i", 0.1175, 0.6957, 0.3393], ["P", "2i", 0.3909, 0.8031, 0.8328], ["O", "2i", -0.0036, 0.3899, 0.8239], ["O", "2i", 0.0599, 0.2396, 0.5043], ["O", "2i", 0.1986, 0.9822, 0.8791], ["O", "2i", 0.2304, 0.8668, 0.2765], ["O", "2i", 0.3001, 0.6135, 0.7969], ["O", "2i", 0.3143, 0.5281, 0.4117], ["O", "2i", 0.4351, 0.2431, 0.0108], ["O", "2i", 0.4995, 0.8772, 0.6493]], "relaxed_in": "r²SCAN", "starting_structure": "a guess, made by putting other elements into another crystal's structure, and relaxing or resizing it with learned potentials"}, "values": {"mean_charges_e": {"Ca": 1.68, "Pa": 2.85, "P": 3.88, "O": -1.54}, "mean_basin_volumes_Å3": {"Ca": 11.6, "Pa": 16.3, "P": 2.7, "O": 13.6}}, "ground_state": {"method": "r²SCAN", "program": "our DFT code", "energy_above_hull_meV_per_atom": 0, "magnetic_order": "ferromagnetic", "kind_of_order_is_decided_in_this_method": false}, "notes_on_the_results": {"notes": ["The remaining notes are on the crystal's structure and ground state.", "The ground state's moments on protactinium are the spins alone, without the orbital moments that spin–orbit coupling brings. The real moments on protactinium, and their order, may be quite different, or they may vanish.", "The magnetic order is undecided, since the lowest states are too close to rank with confidence.", "The gap depends on the order: in r²SCAN and on the same k-points, another state, with opposed spins and no net moment, has a gap that is 0.10 eV wider."]}, "run_times": {"this_property": ["Our DFT code, r²SCAN single point with Bader charges (24 atoms, 144 k-points, spin-polarised): 2.2 min on 16 vCPUs (Intel Xeon)."]}}